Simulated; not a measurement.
{"formula": "Rb2Cu2TiS4", "space_group": "P4_2/mcm", "property": "relaxed structure and ground state", "method": {"name": "BEEF-vdW", "program": "VASP 6.6.1", "in_general": "The crystal is relaxed with density functional theory in VASP, a plane-wave PAW code, using BEEF-vdW, a nonlocal van der Waals functional that was trained on molecules, solids and surfaces, with spin. DFT starts from a learned potential's guess (PET-MAD or PET-OMat) where that lies near the starting structure, and from the starting structure too where the guess goes far. A few collinear magnetic orders are tried wherever a moment survives, and the relaxation keeps the starting symmetry unless such an order lowers it. All this is at 0 K, for perfectly ordered crystals, without zero-point energy, spin–orbit coupling or a Hubbard U. VASP gives the energies, forces and stresses, and our own optimiser moves the atoms and the cell, with the stress corrected for the finite cutoff."}, "structure": {"cell": {"a": 5.692, "c": 13.513}, "sites": [["Rb", "4i", 0.2609, 0.2609, 0], ["Cu", "4e", 0, 0.5, 0.25], ["Ti", "2b", 0, 0, 0.25], ["S", "8o", 0.2348, 0.2348, 0.3456]], "relaxed_in": "BEEF-vdW", "starting_structure": "a measured one from the Crystallography Open Database", "before_relaxation": {"space_group": "P4_2/mcm", "cell": {"a": 5.605, "c": 13.154}, "sites": [["Rb", "4i", 0.2631, 0.2631, 0], ["Cu", "4e", 0, 0.5, 0.25], ["Ti", "2b", 0, 0, 0.25], ["S", "8o", 0.2368, 0.2368, 0.348]]}}, "values": {"volume_Å3_per_atom": 24.32, "density_g_per_cm3": 3.6, "formation_energy_eV_per_atom": -1.096, "band_gap_eV": 1.72, "least_direct_gap_eV": 1.91, "magnetic_order": "none"}, "measured": ["Measured at 153 K: a = 5.605 Å and c = 13.154 Å (Huang and Ibers, Inorganic Chemistry, 2001; COD 4319681). The relaxed volume is 5.9% larger. In the measured cell, the relaxed fractional coordinates put every atom within 0.04 Å of its measured place."], "notes_on_the_results": {"notes": ["Relaxed Rb₂Cu₂TiS₄: space group P4_2/mcm, 18 atoms in the primitive cell, 24.32 Å³ per atom, 3.60 g/cm³", "Neighbours: Rb has 8 S (4 at 3.51 and 4 at 3.55 Å) [RbS₈ cube]. Cu has 4 S at 2.39 Å and 2 Ti at 2.85 Å [CuS₄ tetrahedron, angles 102 to 115°]. Ti has 4 S at 2.29 Å and 4 Cu at 2.85 Å [TiS₄ tetrahedron]. S has 1 Ti at 2.29 Å, 2 Cu at 2.39 Å and 4 Rb (2 at 3.51 and 2 at 3.55 Å). The shortest Rb–Rb distance is 3.85 Å, Rb–Cu 3.93 Å and Rb–Ti 3.98 Å.", "Formation energy: −1.096 eV per atom, from bcc Rb (space group Im-3m), fcc Cu (space group Fm-3m), hcp Ti (space group P6_3/mmc) and orthorhombic S₈ (space group Fddd).", "Magnetism: no moments survive from a start with parallel spins.", "Band gap (BEEF-vdW): 1.72 eV, indirect, from M to Γ. The least direct gap is 1.91 eV, at X."]}, "run_times": {"this_calculation": ["VASP, BEEF-vdW single point, 2 runs (18 atoms): 70 s (16 k-points, spin-polarised, light settings) and 3.1 min (64 k-points) on 32 vCPUs (AMD EPYC).", "The learned potential PET-OMat, finite-difference Hessian to precondition DFT's relaxation (18 atoms): 8 s on 4 vCPUs (Intel Xeon).", "VASP, BEEF-vdW relaxation (18 atoms, 16 k-points, 3 steps): 4.2 min on 32 vCPUs (AMD EPYC).", "VASP, BEEF-vdW single point with band energies (18 atoms, 32 k-points, bands at 81 k-points): 4.8 min on 32 vCPUs (AMD EPYC).", "Together these used 7.1 vCPU-hours."]}}